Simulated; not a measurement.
{"formula": "K2NaUCl6", "space_group": "P2_1/c", "property": "magnetic ground state among collinear orders", "method": {"name": "r²SCAN+U (U = 1 eV on uranium)", "program": "dft", "known_error": "On oxides and halides of Ce and uranium we have tested it on only two measured magnets, which are too few to give its error."}, "notes": ["The moments are spins alone, and a site's is that within a sphere whose radius is about 0.4 of its atom's shortest bond.", "The values with spin–orbit coupling rest on a further run, with no atom moved and the spins started along c. All the others leave it out. A small change in an actinide's spin doesn't show that the coupling matters little.", "The moments on uranium are the spins alone, without the orbital moment, which opposes the spin and is usually as large or larger. The real moments on uranium, and their order, may be quite different, or they may vanish.", "In our tests on UO₂, CeO₂ and CeF₃, the gap in r²SCAN+U was about 1 to 3 eV too narrow (against the measured gaps in Chen and Kaltsoyannis, J. Phys. Chem. C 126, 11426, 2022; Lukens et al., Chemical Science, 2023; and Itoh et al., Journal of Luminescence, 2009).", "With spin–orbit coupling a gap in r²SCAN+U is usually too narrow, so it needn't be nearer the real one than the gap without."], "caution": "Some of these results are doubtful; see the notes after them.", "structure": {"cell": {"a": 7.304, "b": 7.73, "c": 12.662, "beta": 123.8}, "sites": [["K", "4e", 0.2172, 0.0756, 0.7447], ["Na", "2a", 0, 0, 0], ["U", "2d", 0.5, 0, 0.5], ["Cl", "4e", 0.1388, 0.1951, 0.4445], ["Cl", "4e", 0.2489, 0.702, 0.4391], ["Cl", "4e", 0.3655, 0.0387, 0.2496]], "relaxed_in": "r²SCAN+U (U = 1 eV on uranium)", "starting_structure": "a calculated one from the Alexandria database"}, "values": {"magnetic_order": "ferromagnetic", "kind_of_order_is_decided_in_this_method": false, "net_moment_μB_per_formula_unit": 3.0, "magnetisation_T": 0.12, "site_moments_μB": {"U": 2.72}, "with_spin_orbit": {"sizes_of_spin_moments_μB": {"U": 2.61}, "net_spin_moment_μB_per_formula_unit": 2.9}, "without_it_on_the_same_k_points": {"sizes_of_spin_moments_μB": {"U": 2.72}, "net_spin_moment_μB_per_formula_unit": 3.0}, "list_of_orders": [{"order": "parallel spins", "energy_meV_per_magnetic_atom": 0}, {"order": "spins opposed in all of the U–U pairs at 7.30 Å and none at 7.42 Å", "energy_meV_per_magnetic_atom": 0.0}, {"order": "spins opposed in all of the U–U pairs at 7.30 Å and all at 7.42 Å", "energy_meV_per_magnetic_atom": 0.0}, {"order": "spins opposed in none of the U–U pairs at 7.30 Å and half at 7.42 Å", "energy_meV_per_magnetic_atom": 0.1}]}, "ground_state": {"method": "r²SCAN+U", "program": "dft", "energy_above_hull_meV_per_atom": 27}, "notes_on_the_results": {"notes": ["By their coarse meshes of k-points, the list's energies can be several meV off.", "The magnetic order is undecided, since the lowest states are too close to rank with confidence. One of them has opposed spins and no net moment, and the values are for another. The spins lie 7.3 Å or more apart and hardly couple, so they would be paramagnetic at all but the lowest temperatures.", "This is the lowest state found from seven collinear starts. The list's distances and energies, per U, are from rougher runs with fewer k-points, on the structure relaxed from parallel spins. An order that turns over less often, as with two layers up and two down, or unevenly, as with one spin in four, lies closer to parallel spins, at 0.0 meV per U with the full k-points, but isn't counted as the best other state. The list leaves out further states, from +0.1 up.", "The electrons with a U may settle in several states, and this is the lowest that a search found in this cell."]}}